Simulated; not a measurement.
{"formula": "YAl2N3", "space_group": "Cmc2_1", "property": "phonon spectrum", "method": {"name": "harmonic phonons by finite displacements in r²SCAN", "program": "The DFT code for the forces and phonopy 4.13 for the interpolation, with our own scripts for the force constants and sums", "known_error": "In our tests of r²SCAN on insulators without moments, the highest optical frequency at Γ, without any longitudinal shift, was typically 1.3% from the measured one (91 crystals) and the entropy at 298 K 1.2% (62), with nine in ten within about 6 and 4%, but one soft polar mode was 30% too low."}, "notes": ["The force constants are from frozen waves at 8 distinct wavevectors, on a superlattice that is at least 11 Å across.", "The LO–TO splitting is from Born charges and ε∞ found by perturbation theory with r²SCAN.", "The optical frequencies at Γ are without the shift of the longitudinal modes.", "The sums over the modes are given whether or not the crystal survives to each temperature, and leave out anharmonicity and thermal expansion.", "An instability between the calculated wavevectors could be missed, as could a weak one to a uniform strain.", "The Debye temperature is that of a Debye spectrum with the same mean frequency, and can lie far from the usual one, which rests on the sound waves.", "The dispersion's lines are in the reciprocal axes of the conventional cell, and run from Γ up to the wave that doubles the primitive cell. A point with * is interpolated, which is least sure for the lowest branches, and can make a real mode imaginary. At ζ = 0 the longitudinal modes have their shift for that direction.", "Wavevectors q are in the reciprocal axes of the conventional cell.", "The remaining notes are on the crystal's structure and ground state.", "The gap in r²SCAN is typically 20 to 30% too narrow, by our tests."], "structure": {"cell": {"a": 10.126, "b": 5.737, "c": 5.126}, "sites": [["Y", "4a", 0, 0.1934, 0], ["Al", "8b", 0.1756, 0.3348, 0.4737], ["N", "4a", 0, 0.2114, 0.5281], ["N", "8b", 0.1942, 0.3622, 0.1092]], "relaxed_in": "r²SCAN", "starting_structure": "a calculated one from the Materials Project"}, "values": {"has_imaginary_modes": false, "highest_frequency_cm-1": 843, "optical_frequencies_at_gamma_cm-1": [151, 171, 175, 182, 232, 295, 298, 322, 340, 371, 373, 376, 405, 430, 446, 467, 482, 511, 513, 527, 534, 537, 569, 630, 637, 657, 700, 700, 701, 722, 733, 743, 757], "highest_longitudinal_frequency_at_gamma_cm-1": 843, "frequencies_at_zone_boundary_cm-1": {"q = (1, 0, 0)": [61, 106, 118, 131, 182, 184, 216, 218, 278, 295, 318, 325, 328, 366, 380, 412, 420, 424, 447, 477, 487, 492, 519, 536, 561, 618, 652, 658, 699, 703, 709, 722, 729, 751, 756, 821], "q = (1/2, 1/2, 0)": [64, 115, 119, 144, 162, 183, 229, 236, 258, 293, 304, 313, 338, 360, 394, 409, 429, 450, 471, 472, 480, 497, 502, 529, 587, 619, 640, 641, 676, 678, 722, 726, 734, 737, 804, 805], "q = (1/2, 1/2, 1/2)": [104, 104, 142, 142, 165, 165, 257, 257, 274, 274, 299, 299, 371, 371, 406, 406, 414, 414, 459, 459, 477, 477, 557, 557, 624, 624, 643, 643, 691, 691, 695, 695, 777, 777, 783, 783], "q = (0, 0, 1/2)": [107, 107, 114, 114, 159, 159, 268, 268, 270, 270, 295, 295, 326, 326, 422, 422, 459, 459, 486, 486, 500, 500, 557, 557, 575, 575, 639, 639, 686, 686, 710, 710, 748, 748, 791, 791], "q = (1, 0, 1/2)": [121, 121, 136, 136, 178, 178, 250, 250, 263, 263, 316, 316, 354, 354, 401, 401, 406, 406, 454, 454, 498, 498, 550, 550, 630, 630, 640, 640, 690, 690, 707, 707, 772, 772, 780, 780]}, "dispersion_cm-1": {"(ζ, 0, 0)": {"ζ = 0": [0, 0, 0, 151, 171, 175, 182, 232, 295, 313, 322, 340, 371, 373, 378, 405, 430, 446, 467, 484, 511, 513, 527, 534, 569, 580, 637, 657, 697, 700, 701, 722, 729, 733, 743, 836], "ζ = 1/2*": [56, 70, 120, 140, 176, 180, 193, 226, 283, 298, 303, 320, 336, 397, 404, 410, 421, 426, 452, 479, 506, 509, 523, 528, 558, 605, 645, 658, 699, 702, 706, 720, 731, 739, 750, 831], "ζ = 1": [61, 106, 118, 131, 182, 184, 216, 218, 278, 295, 318, 325, 328, 366, 380, 412, 420, 424, 447, 477, 487, 492, 519, 536, 561, 618, 652, 658, 699, 703, 709, 722, 729, 751, 756, 821]}, "(0, ζ, 0)": {"ζ = 0": [0, 0, 0, 151, 171, 176, 182, 246, 295, 299, 322, 340, 371, 373, 376, 408, 430, 446, 482, 501, 511, 513, 534, 537, 540, 590, 630, 637, 657, 700, 700, 722, 733, 743, 757, 843], "ζ = 1/2*": [70, 95, 115, 146, 162, 187, 224, 250, 265, 282, 299, 322, 345, 373, 390, 406, 410, 460, 470, 476, 481, 488, 503, 546, 564, 630, 636, 642, 676, 677, 713, 731, 732, 748, 787, 816], "ζ = 1": [61, 106, 118, 131, 182, 184, 216, 218, 278, 295, 318, 325, 328, 366, 380, 412, 420, 424, 447, 477, 487, 492, 519, 536, 561, 618, 652, 658, 699, 703, 709, 722, 729, 751, 756, 821]}, "(0, 0, ζ)": {"ζ = 0": [0, 0, 0, 151, 173, 175, 225, 232, 296, 299, 322, 340, 373, 376, 395, 405, 430, 459, 467, 482, 511, 517, 527, 537, 563, 569, 630, 637, 700, 700, 701, 719, 733, 743, 757, 815], "ζ = 1/4*": [66, 78, 123, 141, 151, 157, 217, 249, 279, 294, 309, 332, 339, 350, 409, 426, 456, 464, 468, 491, 500, 512, 535, 544, 567, 578, 633, 640, 690, 694, 704, 716, 746, 754, 754, 812], "ζ = 1/2": [107, 107, 114, 114, 159, 159, 268, 268, 270, 270, 295, 295, 326, 326, 422, 422, 459, 459, 486, 486, 500, 500, 557, 557, 575, 575, 639, 639, 686, 686, 710, 710, 748, 748, 791, 791]}}, "density_of_states": {"bin_width_cm-1": 50, "percent_of_modes": [0, 3, 8, 6, 4, 7, 8, 5, 9, 9, 7, 3, 9, 6, 8, 7, 2]}, "mean_frequency_cm-1": 450, "mean_frequency_by_element_cm-1": {"Y": 180, "Al": 430, "N": 553}, "debye_temperature_of_the_mean_frequency_K": 863, "widest_gap_cm-1": 0, "zero_point_energy_meV_per_atom": 83.7, "vibrational_free_energy_meV_per_atom": {"50 K": 84, "100 K": 83, "200 K": 77, "298 K": 65, "600 K": -3, "1000 K": -147}, "vibrational_entropy_J_per_K_mol_atoms": {"50 K": 0.7, "100 K": 2.8, "200 K": 8.6, "298 K": 14.4, "600 K": 28.3, "1000 K": 40.2}, "isochoric_heat_capacity_J_per_K_mol_atoms": {"50 K": 1.7, "100 K": 5.1, "200 K": 12.1, "298 K": 16.8, "600 K": 22.3, "1000 K": 23.9}, "isochoric_specific_heat_at_298_K_J_per_g_K": 0.546, "mean_on_site_force_constant_N_per_m": {"Y": 226, "Al": 339, "N": 280}, "rms_displacement_along_one_axis_at_298_K_Å": {"Y": 0.071, "Al": 0.061, "N": 0.07}, "rms_displacement_along_one_axis_at_0_K_Å": {"Y": 0.037, "Al": 0.042, "N": 0.052}, "rms_displacement_by_axis_at_298_K_Å": {"Y": {"a": 0.067, "b": 0.073, "c": 0.071}, "Al": {"a": 0.062, "b": 0.06, "c": 0.06}, "N": {"a": 0.07, "b": 0.071, "c": 0.069}}}, "ground_state": {"method": "r²SCAN", "program": "dft", "energy_above_hull_meV_per_atom": 99, "magnetic_order": "none"}, "notes_on_the_results": {"notes": ["The zone's boundary is listed only where a wave doubles the cell. The softest mode there has 51% of its kinetic energy on Y, 25% on N and 24% on Al. N moves furthest.", "The spectrum has no gap wider than 6 cm⁻¹."]}, "run_times": {"this_property": ["r²SCAN single point, 21 runs (12 atoms, 128 k-points): 13 to 19 s each on 4 vCPUs (AMD EPYC), summing to 5.7 min.", "r²SCAN single point, 48 runs (24 atoms, 64 k-points): 8 to 25 s each on 16 vCPUs, summing to 9.9 min.", "r²SCAN single point, 56 runs: from 5 s (24 atoms, 64 k-points) to 39 s (48 atoms, 32 k-points) on 16 vCPUs, summing to 18 min.", "r²SCAN DFPT permittivity and Born charges with their ground state (12 atoms, 96 k-points, further k-points of its own for the field's response): 8 s on 16 vCPUs (AMD EPYC).", "phonopy, phonon spectrum and thermal properties from given force constants (12 atoms): 4 s on 4 vCPUs (AMD EPYC).", "phonopy, phonon density of states from given force constants (12 atoms): 2 s on 4 vCPUs (AMD EPYC).", "phonopy, phonon dispersion from given force constants (12 atoms): 2 s on 4 vCPUs (AMD EPYC).", "Together these used 8.0 vCPU-hours."]}}